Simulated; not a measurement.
{"formula": "Ag2MgGeS4", "space_group": "I-4", "property": "Raman spectrum", "method": {"name": "harmonic modes at Γ, from force constants, Born charges and Raman tensors by perturbation theory in r²SCAN, with Placzek's formula for a powder's areas at 532 nm and 300 K, off resonance", "program": "The DFT code, with our own scripts for the modes, their symmetries and their areas", "known_error": "In our tests on 40 insulators, half of 110 measured Raman lines were met within 1.4%, and nine in ten within 7%; the line of largest area was the one that is measured strongest in 8 of 10 crystals (whose spectra we took from memory), and no efficiency was set against a measured one."}, "notes": ["Strongest means of largest area. Widths aren't calculated, and a narrow line may stand taller.", "Only a few kinds of bond are examined in naming a mode's motion, so it may also stretch others.", "The remaining notes are on the crystal's structure and ground state.", "r²SCAN puts Cu's and Ag's filled d levels too high, so such a compound's gap is typically 0.6 to 1.1 eV too narrow, and can close."], "caution": "Some of these results are doubtful; see the notes after them.", "structure": {"cell": {"a": 5.754, "c": 10.812}, "sites": [["Ag", "2a", 0, 0, 0], ["Ag", "2c", 0, 0.5, 0.25], ["Mg", "2b", 0, 0, 0.5], ["Ge", "2d", 0, 0.5, 0.75], ["S", "8g", 0.217, 0.2689, 0.6314]], "relaxed_in": "r²SCAN", "starting_structure": "a calculated one, made by putting other elements into a structure from the Materials Project or the Crystallography Open Database and relaxing it with the learned potential PET-OMat"}, "values": {"lines_allowed_by_symmetry": 15, "strongest_line_cm-1": 358, "strongest_line_percent_of_area": 41, "strongest_line_efficiency_1e-9_per_cm_per_sr": 2700, "total_efficiency_1e-9_per_cm_per_sr": 6700, "lines": [{"frequency_cm-1": 31, "symmetry": "E", "area_percent_of_strongest": null, "kinetic_energy_and_motion": "Ag 82%"}, {"frequency_cm-1": 55, "symmetry": "B", "area_percent_of_strongest": 10, "kinetic_energy_and_motion": "Ag 89%"}, {"frequency_cm-1": 72, "symmetry": "B", "area_percent_of_strongest": 11, "kinetic_energy_and_motion": "Ag 49%, S 20%, Ge 17%"}, {"frequency_cm-1": 100, "symmetry": "E", "area_percent_of_strongest": 10, "kinetic_energy_and_motion": "Ag 45%, S 22%, Ge 22%"}, {"frequency_cm-1": 169, "symmetry": "E", "area_percent_of_strongest": 9, "kinetic_energy_and_motion": "S 43%, Mg 24%, Ge 19%"}, {"frequency_cm-1": 213, "symmetry": "B", "area_percent_of_strongest": 11, "kinetic_energy_and_motion": "S 49%, Ge 28%, Mg 17%"}, {"frequency_cm-1": 219, "symmetry": "B", "area_percent_of_strongest": 12, "kinetic_energy_and_motion": "S 76%, Mg 17%"}, {"frequency_cm-1": 220, "symmetry": "E", "area_percent_of_strongest": 25, "kinetic_energy_and_motion": "S 80%"}, {"frequency_cm-1": 241, "symmetry": "A", "area_percent_of_strongest": 5, "kinetic_energy_and_motion": "S 100%"}, {"frequency_cm-1": 257, "symmetry": "A", "area_percent_of_strongest": 40, "kinetic_energy_and_motion": "S 100%"}, {"frequency_cm-1": 335, "symmetry": "E", "area_percent_of_strongest": 3, "kinetic_energy_and_motion": "Mg 51%, S 39%"}, {"frequency_cm-1": 341, "symmetry": "B", "area_percent_of_strongest": 2, "kinetic_energy_and_motion": "S 51%, Mg 41%"}, {"frequency_cm-1": 358, "symmetry": "A", "area_percent_of_strongest": 100, "kinetic_energy_and_motion": "S 100%; stretches Ge–S"}, {"frequency_cm-1": 374, "symmetry": "B", "area_percent_of_strongest": 3, "kinetic_energy_and_motion": "S 71%, Ge 23%; stretches Ge–S"}, {"frequency_cm-1": 375, "symmetry": "E", "area_percent_of_strongest": 5, "kinetic_energy_and_motion": "S 72%, Ge 23%; stretches Ge–S"}], "optical_modes_by_where_symmetry_allows_them": {"Raman": "3A", "Raman and infrared": "6B + 6E"}, "mean_electronic_permittivity": 5.71}, "ground_state": {"method": "r²SCAN", "program": "dft", "energy_above_hull_meV_per_atom": 3, "magnetic_order": "none"}, "notes_on_the_results": {"notes": ["Its lines under 50 cm⁻¹ aren't counted among the strongest, in the shares or in the efficiencies. They lie close to the laser's own line, and their areas go nearly as the inverse square of an unsure frequency. As calculated, and in percent of the strongest line above 50 cm⁻¹, the area is 4 at 31 cm⁻¹.", "In the vibration at 358 cm⁻¹, with the largest move of an atom taken as 0.1 Å, the first-order changes of length include +0.10 Å for Ge–S (2.23 Å long), −0.06 Å for Mg–S (2.44 Å long) and −0.03 Å for Ag–S (2.54 to 2.59 Å long).", "With a least direct gap of only 1.74 eV in r²SCAN, the Raman strengths are rough, and in our test a gap of 1.2 eV gave ZnO the wrong strongest line. They grow fast as a gap narrows, so any error in the gap shows in them, and a laser of 2.33 eV that is near the real gap, or above it, gives other strengths, by resonance.", "Polar modes are given at their transverse frequencies, with only the Raman area that is scattered within about 15 cm⁻¹ of those. Their longitudinal and oblique waves scatter at other frequencies, up to 411 cm⁻¹, and are left out of the lines, the total and the shares.", "A separate calculation of its harmonic spectrum, by frozen waves, found no imaginary mode at its own wavevectors."]}, "run_times": {"this_property": ["r²SCAN DFPT Γ-point phonons, permittivity and Born charges with their ground state (8 atoms, 75 k-points, further k-points of its own for the field's response): 33 s on 16 vCPUs (AMD EPYC).", "r²SCAN DFPT Raman tensors and χ⁽²⁾ with their ground state (8 atoms, 4×4×4 k-mesh, 7×7×7 k-mesh for the density and further k-points of its own for the field's response): 3.0 min on 16 vCPUs (AMD EPYC).", "Together these used 56 vCPU-minutes."]}}